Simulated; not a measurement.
{"formula": "GdCrO3", "space_group": "Pnma", "property": "effective masses", "method": {"name": "r²SCAN+U without spin–orbit coupling or phonons, as the bare bands' conductivity masses, averaged over each edge's carriers at 300 K", "program": "The DFT code and BoltzTraP2 26.3.1"}, "notes": ["A carrier's mass is the harmonic mean over directions.", "The distance to the next band is the least at one k-point, among the states within 0.1 eV of the edge.", "Spin–orbit coupling on its heavy atoms can change the masses markedly.", "The moments are held in their order, which a real crystal may have lost at 300 K. Another order, even of nearly the same energy, can halve or double a heavy mass.", "These masses can depend strongly on the U, and with the same U two codes differed by a quarter in one of our tests. Real carriers in such a crystal may hop as small polarons, which are left out.", "Coordinates of k are in the reciprocal axes of the conventional cell.", "The remaining notes are on the crystal's structure and ground state.", "In our tests on oxides, the gap in r²SCAN with a U missed measured ones by 0.5 eV on average, and was about as often too wide as too narrow.", "r²SCAN+U can choose the wrong magnetic order, or give one to a crystal that really has none."], "caution": "Some of these results are doubtful; see the notes after them.", "structure": {"cell": {"a": 5.536, "b": 7.611, "c": 5.311}, "sites": [["Gd", "4c", 0.0607, 0.25, 0.4848], ["Cr", "4a", 0, 0, 0], ["O", "4c", 0.4705, 0.25, 0.597], ["O", "8d", 0.2019, 0.5503, 0.6986]], "relaxed_in": "r²SCAN+U (U = 1 eV on Cr)", "starting_structure": "a measured one from the Crystallography Open Database"}, "values": {"electron_mass_mₑ": 1.3, "electron_masses_by_direction_mₑ": {"along b": 1.3, "along c": 1.3, "along a": 1.3}, "electron_density_of_states_mass_mₑ": 4.9, "effective_density_of_conduction_states_at_300_K_per_cm3": 2.7e+20, "conduction_bottom_at": "Γ", "distance_to_the_next_conduction_band_of_its_spin_eV": 0.0, "hole_mass_mₑ": 4.0, "hole_masses_by_direction_mₑ": {"along a": 3.8, "along c": 4.1, "along b": 4.3}, "hole_density_of_states_mass_mₑ": 7.4, "effective_density_of_valence_states_at_300_K_per_cm3": 5e+20, "valence_top_at": "zone-boundary point k = (0.5, 0, 0.5)", "distance_to_the_next_valence_band_of_its_spin_eV": 0.0}, "ground_state": {"method": "r²SCAN+U", "program": "dft", "energy_above_hull_meV_per_atom": 0, "magnetic_order": "antiferromagnetic", "kind_of_order_is_decided_in_this_method": false}, "notes_on_the_results": {"notes": ["Two bands of one spin meet at the valence top.", "The remaining notes are on the crystal's structure and ground state.", "The magnetic order is undecided, since the lowest states are too close to rank with confidence."], "on_the_method": {"known_error": "We have no test on magnets or on bands as narrow as its holes', whose masses depend strongly on the functional and the U, and whose real carriers often hop as small polarons."}}, "run_times": {"this_property": ["r²SCAN+U single point with band energies, 7 runs (20 atoms, 200 k-points, spin-polarised): from 37 s (bands at 1 k-point) to 2.3 min (bands at 320 k-points) on 16 vCPUs (AMD EPYC), summing to 10 min.", "BoltzTraP2, band interpolation and Boltzmann transport (20 atoms, 18 bands, 641 irreducible k-points): 36 s on 4 vCPUs (Intel Xeon).", "Together these used 2.8 vCPU-hours."]}}